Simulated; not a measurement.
{"formula": "RbTlW2O8", "space_group": "P-3m1", "property": "refractive index and optical absorption", "method": {"name": "r²SCAN by independent particles, moved to HSE06's gap, without excitons, local fields, phonons or spin–orbit coupling", "program": "dft", "known_error": "In our tests on 54 crystals with direct gaps over 1.2 eV, it missed the refractive index measured below the gap by 3% on average, while Abbe numbers were about a quarter too high, and absorption near the edge was often only half the measured."}, "notes": ["If p, d or f levels of Tl and W form a band edge, spin–orbit coupling mixes them, which can brighten a weak or forbidden transition, though not one that parity forbids, and can shrink the spread between polarisations.", "The onsets share the error of HSE06's gap. In our tests on 35 oxides of early transition metals to which it gave over 4 eV, HSE06's gap was always wider than the measured one, mostly an edge of absorption, by 1.0 eV on average.", "The remaining notes are on the crystal's structure and ground state.", "In a wide-gap oxide of Ti, V, Nb, Ta, Mo or W, the gap in r²SCAN is typically 0 to 15% below the measured edge of absorption, by our tests."], "caution": "The crystal's structure or ground state is in some doubt; see the notes after the results.", "structure": {"cell": {"a": 5.951, "c": 7.659}, "sites": [["Rb", "1a", 0, 0, 0], ["Tl", "1b", 0, 0, 0.5], ["W", "2d", "1/3", "2/3", 0.2488], ["O", "2d", "1/3", "2/3", 0.0221], ["O", "6i", 0.1683, 0.8317, 0.3208]], "relaxed_in": "r²SCAN", "starting_structure": "a calculated one from the Open Quantum Materials Database"}, "values": {"refractive_index_at_long_wavelengths": 1.77, "electronic_permittivity": 3.12, "refractive_index_at_589_nm": 1.8, "refractive_index_at_589_nm_by_polarisation": {"across c": 1.79, "along c": 1.82}, "birefringence_at_long_wavelengths": 0.034, "birefringence_at_589_nm": 0.035, "abbe_number": 36, "onset_of_direct_absorption_at_1_per_μm_eV": 5.07, "onset_above_band_gap_eV": 0.23, "onset_of_direct_absorption_at_10_per_μm_eV": 5.64, "direct_absorption_at_589_nm_per_μm": 0, "efficiency_of_an_ideal_solar_cell_0.5_μm_thick_by_direct_absorption_percent": 0.0}, "ground_state": {"method": "r²SCAN", "program": "dft", "energy_above_hull_meV_per_atom": 59, "magnetic_order": "none"}, "notes_on_the_results": {"notes": ["Every transition is moved up by 1.09 eV, which makes the least direct gap 4.86 eV, as in HSE06. That is also its band gap, to within 0.02 eV.", "The transition across r²SCAN's least direct gap, at A, is forbidden or nearly so: its Kane energy 2|p|²/m is under 0.01 eV. The first transition at that point whose mean Kane energy is 1 eV or more lies 2.07 eV higher.", "Some polarisation reaches 1 per μm at 5.02 eV, and at 5.10 eV all of them do, a spread of 0.09 eV. By axis, it is first reached at 5.10 eV across c and 5.02 eV along c.", "Up to 12 eV, the mean ε₂, smoothed by 0.1 eV, has 5 peaks, of which the lowest in energy and the most prominent are 1.1 at 5.7 eV, 6.3 at 7.3 eV, 6.5 at 9.1 eV and 3.1 at 11.1 eV.", "The remaining notes are on the crystal's structure and ground state.", "Another structure of this formula, one built by analogy with a form of RbNdW₂O₈, in space group C2/c, lies 57 meV per atom below the crystal."]}, "run_times": {"this_property": ["HSE06 single point with band energies (12 atoms, 36 k-points, bands at 3 k-points): 14 s on 16 vCPUs (Intel Xeon).", "r²SCAN single point with independent-particle optics (12 atoms, 100 k-points, 105 bands, k·p interpolation between the k-points): 72 s on 4 vCPUs (Intel Xeon).", "r²SCAN single point with independent-particle optics (12 atoms, 100 k-points, 1 k-point for the optics, 35 empty bands): 22 s on 4 vCPUs (Intel Xeon).", "Together these used 10 vCPU-minutes."]}}